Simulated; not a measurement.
{"material": "Au(001) on Al₂O₃(01−12) (corundum structure)", "family": "metal films on oxides and halides", "design": {"metal": "Au(001)", "substrate": "Al2O3(01-12)"}, "interface": "Au(001) on Al₂O₃(01−12) (corundum structure)", "metal_structure": "fcc", "model": "A clean film on a clean face, at 0 K. It is strained to a common cell with at least six of its atoms to a layer, and never to a smaller one or a multiple of that, even where the two lattices match, so it usually meets the face at many different sites. The work of adhesion is the work to part them, or twice the metal's surface energy if that is less. The contact angle follows from it by the Young–Dupré equation.", "method": "r²SCAN+rVV10 with PAW at 450 eV, in the DFT code. The learned potential PET-MAD searched for the face's reconstruction and the film's placing, and DFT relaxed the lowest that it found, with the ceramic's lower half held and the film's outer layers rigid. There is no dipole correction. Each material's crystal and surface energy, and an insulator's band edges, were calculated once beforehand, and aren't among this design's timed runs.", "check_against_measurements": {"summary": "The work of adhesion was compared with published wetting, mostly read at second hand (Harding 1970, Ogino 1973, Li 1992, Gladkikh 2015, and others). Nearly all is of liquid drops, whose works were divided by 0.78, the median ratio of the liquids' measured tensions to the calculated surface energies. On 46 pairs, changes were 0.73 J/m² off, against 0.84 for predicting none, but changes of substrate alone were no better than predicting none, and Fe, Co and Ni on silica came out about 1 J/m² too low. So the least change is supported only for a change of metal. A single contact angle, fitted to all pairs, does better, at 0.60. Pairs that reacted in the laboratory were left out, though some are allowed here, such as Ti on MgO. The angle was not scored, and the height and the barrier are unchecked. Three pairs that were found later, on Y₂O₃ and BaTiO₃, were missed by 0.4 to 0.6 J/m², and leave those figures nearly as they are. Only 16 of the listed crystals were compared, so the rest are unchecked, as are films of Sb, Bi and compounds.", "properties": {"work of adhesion": {"bar": "missed, with an error in a change of 0.73 J/m² where at most 0.45 was allowed, and 73% of signs right where 80% were needed", "least_change_taken_as_resolved": "0.8 J/m²"}}, "failed": {"a work of adhesion's change between two substrates": "an error in a change of 0.68 J/m², against a bar of 0.45 and 0.60 for predicting no change"}}, "work_of_adhesion_J_per_m2": 0.88, "work_to_part_J_per_m2": 0.88, "work_to_part_before_sides_relax_J_per_m2": 1.01, "work_to_part_by_PET_MAD_J_per_m2": 0.35, "given_back_as_sides_relax_J_per_m2": {"film": 0.03, "ceramic": 0.1}, "contact_angle_degrees": 112, "metal_surface_energy_J_per_m2": 1.39, "ceramic_surface_energy_mean_of_both_faces_J_per_m2": 2.17, "first_layer_above_highest_ceramic_atom_angstrom": 2.29, "first_layer_to_nearest_ceramic_atom": {"Au–O": {"least_angstrom": 2.37, "mean_angstrom": 2.78, "film_atoms": 17, "film_atoms_near_the_least": 8, "near_means_within_angstrom": 0.35}, "Au–Al": {"least_angstrom": 2.76, "mean_angstrom": 3.01, "film_atoms": 17, "film_atoms_near_the_least": 10, "near_means_within_angstrom": 0.35}}, "in_the_top_angstrom_of_a_cell_of_the_bare_face": "4 O and 2 Al", "area_angstrom2": 146.0, "film_principal_strains": [0.0461, -0.0234], "angle_as_laid_between_film_shortest_in_plane_bond_and_face_shortest_repeat_degrees": 30.9, "k_mesh": [3, 2, 1], "electron_barrier_with_HSE06_edges_eV": 4.54, "ceramic_HSE06_gap_on_its_mesh_eV": 8.16, "barrier_range_over_the_middle_atoms_eV": 0.2, "barrier_definition": "The bulk's HSE06 conduction edge, lined up on the electrostatic potential at the slab's middle atoms, less the slab's r²SCAN+rVV10 Fermi level. The range is the span of those atoms' line-ups. That span is between single sites of a thin, relaxed slab, and isn't the mean's error. In 173 test designs the innermost atoms alone moved the mean by at most about 0.25 eV.", "bulk_HSE06_and_r2SCAN_edges_seconds_on_16_CPUs": 27, "structure_relaxed_by_PET_MAD": {"cell_angstrom": [[0.0, 10.241, 0.0], [-14.256, -5.12, 0.0], [0.0, 0.0, 28.554]], "elements": ["O", "O", "O", "O", "O", "O", "O", "O", "O", "O", "O", "O", "Al", "Al", "Al", "Al", "Al", "Al", "Al", "Al", "Al", "Al", "Al", "Al", "O", "O", "O", "O", "O", "O", "O", "O", "O", "O", "O", "O", "Al", "Al", "Al", "Al", "Al", "Al", "Al", "Al", "Al", "Al", "Al", "Al", "O", "O", "O", "O", "O", "O", "O", "O", "O", "O", "O", "O", "O", "O", "O", "O", "O", "O", "O", "O", "O", "O", "O", "O", "Al", "Al", "Al", "Al", "Al", "Al", "Al", "Al", "Al", "Al", "Al", "Al", "O", "O", "O", "O", "O", "O", "O", "O", "O", "O", "O", "O", "Al", "Al", "Al", "Al", "Al", "Al", "Al", "Al", "Al", "Al", "Al", "Al", "O", "O", "O", "O", "O", "O", "O", "O", "O", "O", "O", "O", "O", "O", "O", "O", "O", "O", "O", "O", "O", "O", "O", "O", "Al", "Al", "Al", "Al", "Al", "Al", "Al", "Al", "Al", "Al", "Al", "Al", "O", "O", "O", "O", "O", "O", "O", "O", "O", "O", "O", "O", "Al", "Al", "Al", "Al", "Al", "Al", "Al", "Al", "Al", "Al", "Al", "Al", "O", "O", "O", "O", "O", "O", "O", "O", "O", "O", "O", "O", "Au", "Au", "Au", "Au", "Au", "Au", "Au", "Au", "Au", "Au", "Au", "Au", "Au", "Au", "Au", "Au", "Au", "Au", "Au", "Au", "Au", "Au", "Au", "Au", "Au", "Au", "Au", "Au", "Au", "Au", "Au", "Au", "Au", "Au", "Au", "Au", "Au", "Au", "Au", "Au", "Au", "Au", "Au", "Au", "Au", "Au", "Au", "Au", "Au", "Au", "Au", "Au", "Au", "Au", "Au", "Au", "Au", "Au", "Au", "Au", "Au", "Au", "Au", "Au", "Au", "Au", "Au", "Au"], "positions_angstrom": [[-7.894, 4.013, 5.5], [-7.894, -1.108, 5.5], [-3.142, 4.013, 5.5], [-3.142, -1.108, 5.5], [-12.646, -1.108, 5.5], [-12.646, 4.013, 5.5], [-8.739, 1.453, 5.5], [-8.739, 6.573, 5.5], [-3.987, 1.453, 5.5], [-3.987, 6.573, 5.5], [-13.491, -3.668, 5.5], [-13.491, 1.453, 5.5], [-7.263, 0.559, 5.905], [-7.263, 5.68, 5.905], [-2.511, 0.559, 5.905], [-2.511, 5.68, 5.905], [-12.015, 5.68, 5.905], [-12.015, 0.559, 5.905], [-9.37, 3.12, 5.905], [-9.37, -2.001, 5.905], [-4.618, 3.12, 5.905], [-4.618, 8.24, 5.905], [-14.122, -2.001, 5.905], [-14.122, 3.12, 5.905], [-5.682, 4.595, 6.42], [-5.682, -0.525, 6.42], [-0.93, 4.595, 6.42], [-0.93, 9.716, 6.42], [-10.434, -0.525, 6.42], [-10.434, 4.595, 6.42], [-6.199, 2.035, 6.42], [-6.199, 7.155, 6.42], [-1.447, 2.035, 6.42], [-1.447, 7.155, 6.42], [-10.951, -3.086, 6.42], [-10.951, 2.035, 6.42], [-7.113, 3.477, 7.186], [-7.113, -1.644, 7.186], [-2.361, 3.477, 7.186], [-2.361, 8.597, 7.186], [-11.865, -1.644, 7.186], [-11.865, 3.477, 7.186], [-9.52, 0.916, 7.186], [-9.52, 6.037, 7.186], [-4.768, 0.916, 7.186], [-4.768, 6.037, 7.186], [-0.016, 0.916, 7.186], [-0.016, 6.037, 7.186], [-7.862, 0.176, 7.635], [-7.862, 5.297, 7.635], [-3.11, 0.176, 7.635], [-3.11, 5.297, 7.635], [-12.614, 5.297, 7.635], [-12.614, 0.176, 7.635], [-8.772, 2.736, 7.635], [-8.772, -2.384, 7.635], [-4.019, 2.736, 7.635], [-4.019, 7.857, 7.635], [-13.524, -2.384, 7.635], [-13.524, 2.736, 7.635], [-5.49, 1.002, 8.912], [-5.49, 6.122, 8.912], [-0.738, 1.002, 8.912], [-0.738, 6.122, 8.912], [-10.242, 6.122, 8.912], [-10.242, 1.002, 8.912], [-6.391, 3.562, 8.912], [-6.391, -1.558, 8.912], [-1.639, 3.562, 8.912], [-1.639, 8.683, 8.912], [-11.143, -1.558, 8.912], [-11.143, 3.562, 8.912], [-9.502, 2.791, 9.304], [-9.502, -2.33, 9.304], [-4.75, 2.791, 9.304], [-4.75, 7.911, 9.304], [-14.254, -2.33, 9.304], [-14.254, 2.791, 9.304], [-7.13, 0.23, 9.304], [-7.13, 5.351, 9.304], [-2.378, 0.23, 9.304], [-2.378, 5.351, 9.304], [-11.882, 5.351, 9.304], [-11.882, 0.23, 9.304], [-8.048, 1.672, 9.998], [-8.048, 6.793, 9.998], [-3.296, 1.672, 9.998], [-3.296, 6.793, 9.998], [-12.8, -3.448, 9.998], [-12.8, 1.672, 9.998], [-8.584, 4.233, 9.998], [-8.584, -0.888, 9.998], [-3.832, 4.233, 9.998], [-3.832, -0.888, 9.998], [-13.336, -0.888, 9.998], [-13.336, 4.233, 9.998], [-9.503, 0.554, 10.698], [-9.499, 5.675, 10.702], [-4.754, 0.555, 10.703], [-4.752, 5.676, 10.707], [-14.255, -4.566, 10.694], [-14.255, 0.555, 10.7], [-7.132, 3.115, 10.701], [-7.129, -2.007, 10.7], [-2.383, 3.118, 10.697], [-2.377, 8.234, 10.7], [-11.88, -2.005, 10.701], [-11.88, 3.114, 10.706], [-5.488, 2.347, 11.083], [-5.483, 7.464, 11.084], [-0.736, 2.348, 11.08], [-0.73, 7.467, 11.085], [-10.239, -2.776, 11.085], [-10.238, 2.349, 11.083], [-6.392, 4.906, 11.085], [-6.394, -0.216, 11.082], [-1.645, 4.91, 11.085], [-1.642, -0.214, 11.082], [-11.15, -0.216, 11.081], [-11.144, 4.904, 11.083], [-7.847, 3.184, 12.385], [-7.848, -1.955, 12.376], [-3.112, 3.184, 12.376], [-3.098, 8.296, 12.383], [-12.606, -1.947, 12.386], [-12.597, 3.184, 12.399], [-8.781, 0.612, 12.37], [-8.78, 5.73, 12.385], [-4.037, 0.625, 12.389], [-4.036, 5.74, 12.4], [-13.522, -4.498, 12.375], [-13.535, 0.614, 12.385], [-7.12, 4.987, 12.808], [-7.128, -0.131, 12.805], [-2.387, 5.008, 12.804], [-2.399, -0.128, 12.792], [-11.878, -0.128, 12.808], [-11.866, 4.978, 12.803], [-9.504, 2.432, 12.805], [-9.505, -2.681, 12.805], [-4.766, 2.424, 12.809], [-4.755, 7.546, 12.809], [0.001, 2.444, 12.788], [0.015, 7.545, 12.804], [-5.686, 3.861, 13.59], [-5.676, -1.262, 13.572], [-0.935, 3.86, 13.56], [-0.922, 8.984, 13.562], [-10.445, -1.255, 13.566], [-10.442, 3.875, 13.584], [-6.19, 1.304, 13.577], [-6.194, 6.425, 13.585], [-1.444, 1.302, 13.556], [-1.441, 6.428, 13.58], [-10.963, -3.818, 13.575], [-10.954, 1.301, 13.564], [-7.216, 2.771, 14.163], [-7.213, -2.332, 14.152], [-2.461, 2.786, 14.106], [-2.44, 7.924, 14.153], [-11.962, -2.337, 14.164], [-11.942, 2.776, 14.209], [-9.421, 0.228, 14.142], [-9.423, 5.352, 14.147], [-4.676, 0.222, 14.194], [-4.679, 5.339, 14.211], [-14.182, -4.896, 14.089], [-14.188, 0.222, 14.158], [-7.912, 4.454, 14.511], [-7.905, -0.656, 14.472], [-3.127, 4.461, 14.514], [-3.126, -0.639, 14.486], [-12.671, -0.664, 14.5], [-12.678, 4.47, 14.509], [-8.743, 1.909, 14.47], [-8.742, 7.025, 14.487], [-3.966, 1.917, 14.511], [-3.952, 7.023, 14.506], [-13.506, -3.222, 14.51], [-13.482, 1.897, 14.5], [-5.859, 5.588, 16.866], [-7.448, 7.976, 16.941], [-10.147, 6.434, 16.869], [-12.642, 4.939, 16.905], [-15.213, 3.498, 16.915], [-17.667, 2.051, 16.903], [-6.802, 11.975, 16.906], [-9.377, 10.434, 16.953], [-11.722, 8.807, 16.857], [-14.402, 7.417, 16.807], [-16.84, 5.867, 16.914], [-5.165, 9.646, 16.894], [-8.506, 4.08, 16.917], [-11.005, 2.544, 16.866], [-13.514, 11.35, 16.936], [-15.94, 9.863, 16.797], [-4.346, 13.422, 16.898], [-3.813, 5.119, 18.906], [-5.487, 7.554, 18.95], [-8.027, 6.047, 18.936], [-10.556, 4.542, 18.93], [-13.085, 3.049, 18.97], [-15.61, 1.511, 18.929], [-4.664, 11.492, 18.969], [-7.233, 9.982, 18.949], [-9.704, 8.423, 18.919], [-12.249, 6.942, 18.903], [-14.728, 5.471, 18.917], [-17.273, 3.944, 18.961], [-6.363, 13.904, 18.947], [-8.889, 12.391, 18.954], [-11.434, 10.846, 18.942], [-13.907, 9.342, 18.878], [-16.399, 7.87, 18.866], [-5.941, 5.6, 21.004], [-7.618, 8.009, 21.004], [-10.134, 6.503, 21.004], [-12.65, 4.997, 21.004], [-15.165, 3.491, 21.004], [-17.681, 1.985, 21.004], [-6.779, 11.925, 21.004], [-9.295, 10.419, 21.004], [-11.811, 8.913, 21.004], [-14.327, 7.407, 21.004], [-16.843, 5.901, 21.004], [-5.102, 9.515, 21.004], [-8.457, 4.093, 21.004], [-10.972, 2.587, 21.004], [-13.488, 11.322, 21.004], [-16.004, 9.816, 21.004], [-4.264, 13.431, 21.004], [-3.844, 5.148, 23.054], [-5.521, 7.557, 23.054], [-8.037, 6.051, 23.054], [-10.553, 4.545, 23.054], [-13.069, 3.039, 23.054], [-15.585, 1.533, 23.054], [-4.683, 11.473, 23.054], [-7.199, 9.967, 23.054], [-9.714, 8.461, 23.054], [-12.23, 6.955, 23.054], [-14.746, 5.449, 23.054], [-17.262, 3.943, 23.054], [-6.36, 13.883, 23.054], [-8.876, 12.377, 23.054], [-11.392, 10.871, 23.054], [-13.908, 9.364, 23.054], [-16.423, 7.858, 23.054]]}, "structure_relaxed_by_DFT": {"cell_angstrom": [[0.0, 10.241, 0.0], [-14.256, -5.12, 0.0], [0.0, 0.0, 28.554]], "elements": ["O", "O", "O", "O", "O", "O", "O", "O", "O", "O", "O", "O", "Al", "Al", "Al", "Al", "Al", "Al", "Al", "Al", "Al", "Al", "Al", "Al", "O", "O", "O", "O", "O", "O", "O", "O", "O", "O", "O", "O", "Al", "Al", "Al", "Al", "Al", "Al", "Al", "Al", "Al", "Al", "Al", "Al", "O", "O", "O", "O", "O", "O", "O", "O", "O", "O", "O", "O", "O", "O", "O", "O", "O", "O", "O", "O", "O", "O", "O", "O", "Al", "Al", "Al", "Al", "Al", "Al", "Al", "Al", "Al", "Al", "Al", "Al", "O", "O", "O", "O", "O", "O", "O", "O", "O", "O", "O", "O", "Al", "Al", "Al", "Al", "Al", "Al", "Al", "Al", "Al", "Al", "Al", "Al", "O", "O", "O", "O", "O", "O", "O", "O", "O", "O", "O", "O", "O", "O", "O", "O", "O", "O", "O", "O", "O", "O", "O", "O", "Al", "Al", "Al", "Al", "Al", "Al", "Al", "Al", "Al", "Al", "Al", "Al", "O", "O", "O", "O", "O", "O", "O", "O", "O", "O", "O", "O", "Al", "Al", "Al", "Al", "Al", "Al", "Al", "Al", "Al", "Al", "Al", "Al", "O", "O", "O", "O", "O", "O", "O", "O", "O", "O", "O", "O", "Au", "Au", "Au", "Au", "Au", "Au", "Au", "Au", "Au", "Au", "Au", "Au", "Au", "Au", "Au", "Au", "Au", "Au", "Au", "Au", "Au", "Au", "Au", "Au", "Au", "Au", "Au", "Au", "Au", "Au", "Au", "Au", "Au", "Au", "Au", "Au", "Au", "Au", "Au", "Au", "Au", "Au", "Au", "Au", "Au", "Au", "Au", "Au", "Au", "Au", "Au", "Au", "Au", "Au", "Au", "Au", "Au", "Au", "Au", "Au", "Au", "Au", "Au", "Au", "Au", "Au", "Au", "Au"], "positions_angstrom": [[-7.894, 4.013, 5.5], [-7.894, -1.108, 5.5], [-3.142, 4.013, 5.5], [-3.142, -1.108, 5.5], [-12.646, -1.108, 5.5], [-12.646, 4.013, 5.5], [-8.739, 1.453, 5.5], [-8.739, 6.573, 5.5], [-3.987, 1.453, 5.5], [-3.987, 6.573, 5.5], [-13.491, -3.668, 5.5], [-13.491, 1.453, 5.5], [-7.263, 0.559, 5.905], [-7.263, 5.68, 5.905], [-2.511, 0.559, 5.905], [-2.511, 5.68, 5.905], [-12.015, 5.68, 5.905], [-12.015, 0.559, 5.905], [-9.37, 3.12, 5.905], [-9.37, -2.001, 5.905], [-4.618, 3.12, 5.905], [-4.618, 8.24, 5.905], [-14.122, -2.001, 5.905], [-14.122, 3.12, 5.905], [-5.682, 4.595, 6.42], [-5.682, -0.525, 6.42], [-0.93, 4.595, 6.42], [-0.93, 9.716, 6.42], [-10.434, -0.525, 6.42], [-10.434, 4.595, 6.42], [-6.199, 2.035, 6.42], [-6.199, 7.155, 6.42], [-1.447, 2.035, 6.42], [-1.447, 7.155, 6.42], [-10.951, -3.086, 6.42], [-10.951, 2.035, 6.42], [-7.113, 3.477, 7.186], [-7.113, -1.644, 7.186], [-2.361, 3.477, 7.186], [-2.361, 8.597, 7.186], [-11.865, -1.644, 7.186], [-11.865, 3.477, 7.186], [-9.52, 0.916, 7.186], [-9.52, 6.037, 7.186], [-4.768, 0.916, 7.186], [-4.768, 6.037, 7.186], [-0.016, 0.916, 7.186], [-0.016, 6.037, 7.186], [-7.862, 0.176, 7.635], [-7.862, 5.297, 7.635], [-3.11, 0.176, 7.635], [-3.11, 5.297, 7.635], [-12.614, 5.297, 7.635], [-12.614, 0.176, 7.635], [-8.772, 2.736, 7.635], [-8.772, -2.384, 7.635], [-4.019, 2.736, 7.635], [-4.019, 7.857, 7.635], [-13.524, -2.384, 7.635], [-13.524, 2.736, 7.635], [-5.49, 1.002, 8.912], [-5.49, 6.122, 8.912], [-0.738, 1.002, 8.912], [-0.738, 6.122, 8.912], [-10.242, 6.122, 8.912], [-10.242, 1.002, 8.912], [-6.391, 3.562, 8.912], [-6.391, -1.558, 8.912], [-1.639, 3.562, 8.912], [-1.639, 8.683, 8.912], [-11.143, -1.558, 8.912], [-11.143, 3.562, 8.912], [-9.502, 2.791, 9.304], [-9.502, -2.33, 9.304], [-4.75, 2.791, 9.304], [-4.75, 7.911, 9.304], [-14.254, -2.33, 9.304], [-14.254, 2.791, 9.304], [-7.13, 0.23, 9.304], [-7.13, 5.351, 9.304], [-2.378, 0.23, 9.304], [-2.378, 5.351, 9.304], [-11.882, 5.351, 9.304], [-11.882, 0.23, 9.304], [-8.048, 1.672, 9.998], [-8.048, 6.793, 9.998], [-3.296, 1.672, 9.998], [-3.296, 6.793, 9.998], [-12.8, -3.448, 9.998], [-12.8, 1.672, 9.998], [-8.584, 4.233, 9.998], [-8.584, -0.888, 9.998], [-3.832, 4.233, 9.998], [-3.832, -0.888, 9.998], [-13.336, -0.888, 9.998], [-13.336, 4.233, 9.998], [-9.503, 0.553, 10.693], [-9.5, 5.675, 10.696], [-4.754, 0.555, 10.697], [-4.751, 5.676, 10.701], [-14.255, -4.568, 10.686], [-14.255, 0.553, 10.692], [-7.131, 3.115, 10.695], [-7.128, -2.007, 10.694], [-2.382, 3.118, 10.69], [-2.377, 8.234, 10.693], [-11.878, -2.006, 10.693], [-11.88, 3.113, 10.699], [-5.489, 2.347, 11.08], [-5.484, 7.463, 11.082], [-0.738, 2.345, 11.075], [-0.732, 7.465, 11.081], [-10.238, -2.779, 11.082], [-10.239, 2.347, 11.082], [-6.39, 4.906, 11.083], [-6.392, -0.217, 11.081], [-1.644, 4.908, 11.08], [-1.642, -0.214, 11.08], [-11.148, -0.218, 11.078], [-11.144, 4.903, 11.08], [-7.845, 3.183, 12.38], [-7.845, -1.956, 12.371], [-3.108, 3.183, 12.373], [-3.099, 8.297, 12.377], [-12.605, -1.953, 12.376], [-12.596, 3.182, 12.393], [-8.78, 0.61, 12.364], [-8.778, 5.728, 12.381], [-4.037, 0.629, 12.385], [-4.035, 5.739, 12.397], [-13.526, -4.501, 12.371], [-13.535, 0.609, 12.376], [-7.116, 4.985, 12.799], [-7.128, -0.134, 12.797], [-2.384, 5.006, 12.79], [-2.4, -0.127, 12.781], [-11.877, -0.132, 12.796], [-11.868, 4.974, 12.791], [-9.503, 2.427, 12.798], [-9.501, -2.687, 12.796], [-4.764, 2.424, 12.797], [-4.752, 7.544, 12.799], [0.0, 2.439, 12.773], [0.016, 7.539, 12.791], [-5.682, 3.861, 13.58], [-5.672, -1.263, 13.564], [-0.931, 3.857, 13.544], [-0.921, 8.982, 13.549], [-10.44, -1.26, 13.554], [-10.442, 3.871, 13.576], [-6.189, 1.303, 13.566], [-6.191, 6.425, 13.578], [-1.445, 1.302, 13.545], [-1.441, 6.427, 13.563], [-10.963, -3.823, 13.562], [-10.954, 1.297, 13.554], [-7.216, 2.77, 14.149], [-7.21, -2.33, 14.143], [-2.455, 2.788, 14.098], [-2.435, 7.928, 14.136], [-11.958, -2.34, 14.138], [-11.942, 2.771, 14.197], [-9.419, 0.227, 14.134], [-9.422, 5.351, 14.137], [-4.678, 0.225, 14.186], [-4.675, 5.342, 14.206], [-14.188, -4.898, 14.082], [-14.186, 0.216, 14.143], [-7.907, 4.458, 14.508], [-7.898, -0.651, 14.469], [-3.116, 4.469, 14.511], [-3.122, -0.628, 14.478], [-12.662, -0.664, 14.487], [-12.679, 4.473, 14.5], [-8.745, 1.914, 14.464], [-8.743, 7.029, 14.482], [-3.969, 1.93, 14.511], [-3.947, 7.03, 14.501], [-13.505, -3.217, 14.499], [-13.483, 1.898, 14.485], [-5.871, 5.592, 16.773], [-7.469, 7.967, 16.889], [-10.152, 6.463, 16.772], [-12.618, 4.931, 16.82], [-15.203, 3.496, 16.819], [-17.662, 2.045, 16.836], [-6.822, 11.952, 16.827], [-9.343, 10.416, 16.899], [-11.713, 8.852, 16.79], [-14.42, 7.423, 16.697], [-16.84, 5.862, 16.802], [-5.174, 9.63, 16.817], [-8.52, 4.086, 16.841], [-10.98, 2.526, 16.782], [-13.491, 11.359, 16.866], [-15.914, 9.883, 16.678], [-4.389, 13.424, 16.79], [-3.808, 5.099, 18.794], [-5.475, 7.538, 18.845], [-8.033, 6.037, 18.837], [-10.557, 4.547, 18.816], [-13.085, 3.059, 18.87], [-15.612, 1.51, 18.815], [-4.65, 11.491, 18.847], [-7.221, 9.977, 18.864], [-9.712, 8.414, 18.829], [-12.261, 6.946, 18.785], [-14.73, 5.476, 18.792], [-17.264, 3.949, 18.851], [-6.364, 13.9, 18.829], [-8.884, 12.394, 18.86], [-11.437, 10.856, 18.851], [-13.919, 9.337, 18.772], [-16.406, 7.872, 18.731], [-5.942, 5.596, 20.854], [-7.62, 8.006, 20.854], [-10.135, 6.5, 20.854], [-12.651, 4.994, 20.854], [-15.167, 3.488, 20.854], [-17.683, 1.982, 20.854], [-6.781, 11.922, 20.854], [-9.297, 10.416, 20.854], [-11.812, 8.91, 20.854], [-14.328, 7.404, 20.854], [-16.844, 5.898, 20.854], [-5.104, 9.512, 20.854], [-8.458, 4.09, 20.854], [-10.974, 2.584, 20.854], [-13.49, 11.319, 20.854], [-16.006, 9.813, 20.854], [-4.265, 13.428, 20.854], [-3.846, 5.145, 22.904], [-5.523, 7.554, 22.904], [-8.039, 6.048, 22.904], [-10.554, 4.542, 22.904], [-13.07, 3.036, 22.904], [-15.586, 1.53, 22.904], [-4.684, 11.47, 22.904], [-7.2, 9.964, 22.904], [-9.716, 8.458, 22.904], [-12.232, 6.952, 22.904], [-14.748, 5.446, 22.904], [-17.263, 3.94, 22.904], [-6.362, 13.88, 22.904], [-8.877, 12.374, 22.904], [-11.393, 10.868, 22.904], [-13.909, 9.361, 22.904], [-16.425, 7.855, 22.904]]}, "run_times": ["search of a film's placings with PET-MAD (248 atoms): 100 s on 16 vCPUs (AMD EPYC).", "r²SCAN+rVV10 relaxation of a slab, 5 runs (68 to 248 atoms): 123 to 567 s each on 16 vCPUs (AMD EPYC, Intel Xeon).", "r²SCAN+rVV10 levels of a slab (248 atoms): 217 s on 16 vCPUs (AMD EPYC)."]}